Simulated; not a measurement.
{"formula": "ScNb3(PO4)6", "space_group": "R3", "property": "band gap under pressure", "method": {"name": "r²SCAN, from cells of slightly less and more volume with the shape and atoms relaxed, at 0 K", "program": "dft", "known_error": "In our tests of r²SCAN on nine mostly stiff crystals without moments, the gap's dE/d ln V was on average 1.0 eV from the measured one and its dE/dP 7 meV per GPa, though a soft crystal's error per GPa can be many times that."}, "notes": ["The remaining notes are on the crystal's structure and ground state.", "In a wide-gap oxide of Ti, V, Nb, Ta, Mo or W, the gap in r²SCAN is typically 0 to 15% below the measured edge of absorption, by our tests."], "values": {"gap_slope_with_pressure_meV_per_GPa": 40.9, "gap_slope_with_log_volume_eV": -2.59, "least_direct_gap_slope_with_log_volume_eV": -2.88, "hydrostatic_bulk_modulus_GPa": 63.4}, "structure": {"cell": {"a": 8.711, "c": 22.329}, "sites": [["Sc", "3a", 0, 0, 0.001], ["Nb", "3a", 0, 0, 0.2197], ["Nb", "3a", 0, 0, 0.5017], ["Nb", "3a", 0, 0, 0.7189], ["P", "9b", 0.0516, 0.3858, 0.7764], ["P", "9b", 0.0561, 0.6724, 0.2777], ["O", "9b", 0.0254, 0.8317, 0.2695], ["O", "9b", 0.0503, 0.2128, 0.0566], ["O", "9b", 0.0478, 0.2071, 0.7667], ["O", "9b", 0.1462, 0.4761, 0.1217], ["O", "9b", 0.1539, 0.668, 0.2211], ["O", "9b", 0.161, 0.4708, 0.8335], ["O", "9b", 0.1642, 0.7167, 0.6179], ["O", "9b", 0.1806, 0.7161, 0.3321]], "relaxed_in": "r²SCAN", "starting_structure": "a guess, made by putting other elements into another crystal's structure, and relaxing or resizing it with learned potentials"}, "ground_state": {"method": "r²SCAN", "program": "dft", "energy_above_hull_meV_per_atom": 0, "band_gap_eV": 3.49, "magnetic_order": "none"}, "notes_on_the_results": {"notes": ["With 2% less and more volume (steps of 0.02 in ln V), and the shape and atoms relaxed, the pressure changes by +1.15 and −1.39 GPa, which is a bulk modulus of 63.4 GPa. Each 1% of volume changes a by 0.12% and c by 0.77%.", "The r²SCAN gap changes by +46 meV when squeezed and by −58 meV when stretched, so dE/d ln V is −2.59 eV and dE/dP is 40.9 meV per GPa.", "The least direct gap changes by +53 meV when squeezed and by −62 meV when stretched, so its dE/d ln V is −2.88 eV and its dE/dP is 45.5 meV per GPa."]}, "run_times": {"this_property": ["r²SCAN relaxation in a fixed cell, 7 runs (34 atoms, 98 k-points): from 36 s (4 steps) to 55 s (7 steps) on 16 vCPUs (AMD EPYC), summing to 5.1 min.", "r²SCAN single point with band energies, 3 runs (34 atoms, bands at 31 k-points): from 16 s (3×3×3 k-mesh) to 23 s (25 k-points) on 16 vCPUs (AMD EPYC), summing to 56 s.", "Together these used 97 vCPU-minutes."]}}